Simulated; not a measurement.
{"material": "amorphous SiO₂/largely crystalline HfO₂ with an oxide layer of 50% Pa and 50% Ti, at 3.6×10¹⁴ cations/cm²", "family": "thinner and thicker dipole layers between amorphous silica and largely crystalline hafnia", "design": {"dopant": "Pa", "codopant": "Ti", "share": 50, "cations": 4}, "added_cations_1e14_per_cm2": {"Pa": 1.81, "Ti": 1.81}, "method": "Learned potentials made this structure. NEP89 quenched the two films, and PET-MAD relaxed them, and then, with every mass set to 25 u, melted the middle of the stack at 5000 K, held it at 3200 K for 4.5 ps, cooled it to 1400 K in 9 ps and then to 100 K, and relaxed it. r²SCAN at 500 eV (PAW, Γ point, dipole correction) then relaxed it for up to 12 steps, towards 0.12 eV/Å. Atoms tagged 0 stayed where the potentials put them, and those tagged 2 moved as one body. The undoped stacks' and crystalline oxides' values were calculated beforehand in the DFT code, with the same PAW files. A threshold shift is the vacuum step of a blank, which is the same stack with a layer of HfO₂, less this stack's. The blank's layer has as many cations as this one. What HSE06 adds to the blank is taken from a blank with eight. No cell was tested for whether bonds still join the silica to the hafnia.", "check_against_measurements": "At this dose the method failed its check. With La, Al and Y, mean shifts from the blank were 0.165 V off, where predicting no shift gives 0.166, though the three came out in the measured order. From the stack with no layer, which wasn't the check's zero, they were 0.05 V off. The measured values were interpolated or scaled from other doses, and the other elements and quantities are unchecked at this one. No measured shift was compared for Pa. Measured with Ti alone, in other stacks: about +0.25 V for 1 nm of its oxide (Maeng et al., Applied Physics Letters 96, 082905, 2010).", "limits": "There is no silicon channel, gate metal or fixed charge, and the layer was put at the interface by hand. The potentials have no explicit long-range electrostatics. PET-MAD's energies favour large dipoles more than r²SCAN's do, so it probably exaggerates differences between layers. The slab's free faces can set its gap. The melt's height is fixed by an assumed volume for each oxide, which the added thickness mostly repeats.", "note": "This is one small glass. Its step scatters from glass to glass by 0.6 to 1.2 V, depending on the layer, so only the mean of many is a prediction. A state's shares are as the DFT code divides it among the atoms, and another division would give other shares.", "zero_of_the_shifts": "The blank only adds HfO₂ to HfO₂, which should shift nothing, yet its vacuum step lies 0.21 ± 0.05 V from that of the stack with no layer, for an unknown cause. So the zero of these shifts is unsure by about that much, and those from the blank were mostly more negative than the measured ones. This layer's mean shift is negative from the blank and positive from the stack with no layer, so the calculation doesn't show which way it moves a threshold.", "threshold_shift_of_all_cells_V": {"mean": -0.113, "standard_error": 0.058, "cells": 128, "mean_from_the_stack_with_no_layer": 0.1}, "r2SCAN": {"vacuum_step_hafnia_less_silica_eV": -1.22, "slab_gap_eV": 3.176, "highest_filled_state_shares": {"O": 0.93, "Si": 0.0, "Hf": 0.04, "Ti": 0.0, "Pa": 0.03}, "lowest_empty_state_shares": {"O": 0.2, "Si": 0.02, "Hf": 0.0, "Ti": 0.76, "Pa": 0.02}, "threshold_shift_V": -0.447, "largest_force_left_eV_per_angstrom": 0.095, "dopants": {"Pa": {"effective_coordination_number": 4.34, "oxygen_bond_angstrom": 2.117, "share_of_its_oxygens_on_Si": 0.38, "share_of_its_oxygens_on_Hf": 0.62}, "Ti": {"effective_coordination_number": 4.44, "oxygen_bond_angstrom": 1.871, "share_of_its_oxygens_on_Si": 0.44, "share_of_its_oxygens_on_Hf": 0.56}}, "Si_O_Si_bridges": 43, "oxygens_on_one_Si": 10, "O_O_bonds": 0}, "structure_from_the_learned_potentials": {"cell_angstrom": [10.5, 10.5, 28.0], "elements": "O O O Si O O Si O O Si Si Si O O Si Si O Si O Si O Si Si Si O O Si O Si O O O Si Si O O Si O O Si O O Si O O O O O O O O O O Si O Si Si O O Si O O O O O O O O Si O O O O O O O Hf Hf Hf Hf Hf Hf O Hf O Hf O O O O Hf O Hf O O O Hf O O Hf O O O O O O Hf Hf O O O O Hf Hf O O O O O O O O O O Hf O O O O O Hf Hf Hf Hf O Hf O Hf O O O O O Hf O O O Ti O O O Pa O O Ti O Pa", "tags": "1001000010000011101111011111001000101000010000101111001100011000011101012112222121111112122211222211221111112121212121112122212122112222121212211111111111111", "positions_angstrom": [[1.723, 10.05, 12.792], [1.394, 6.51, 7.464], [8.62, 4.161, 5.207], [0.105, 7.0, 11.141], [8.257, 10.079, 8.746], [5.277, 7.773, 5.678], [3.845, 8.242, 6.246], [9.301, 0.424, 6.645], [5.348, 8.279, 10.176], [4.896, 7.31, 8.957], [1.675, 0.043, 8.832], [8.517, 4.153, 8.335], [9.757, 8.275, 7.378], [2.667, 0.768, 7.795], [8.222, 9.751, 10.317], [6.497, 2.905, 11.483], [5.015, 2.905, 12.126], [6.628, 7.547, 6.532], [4.044, 6.229, 9.868], [2.7, 0.352, 11.81], [3.9, 2.304, 9.846], [6.493, 7.489, 14.094], [4.367, 3.67, 6.249], [6.589, 8.301, 11.201], [9.334, 0.304, 10.854], [9.643, 5.855, 11.804], [8.822, 4.543, 11.339], [10.351, 8.415, 11.913], [2.022, 5.938, 6.082], [6.277, 7.185, 8.099], [8.059, 8.103, 10.445], [3.202, 4.806, 6.115], [3.911, 0.792, 6.785], [8.727, 9.536, 7.296], [6.393, 2.6, 9.836], [3.847, 7.892, 7.85], [0.276, 9.434, 13.114], [3.892, 2.138, 5.827], [4.679, 3.568, 7.839], [0.535, 7.675, 8.185], [0.061, 2.708, 6.375], [7.276, 4.295, 11.836], [7.195, 4.681, 5.877], [7.486, 8.92, 6.465], [1.434, 8.998, 8.428], [0.747, 5.16, 5.365], [7.893, 8.256, 14.357], [3.81, 9.864, 6.004], [10.394, 7.135, 9.552], [6.899, 9.928, 11.318], [6.461, 7.313, 12.459], [2.512, 1.963, 12.004], [7.202, 4.192, 7.415], [10.064, 4.243, 6.026], [0.932, 9.649, 17.193], [3.183, 6.056, 11.298], [5.148, 2.332, 8.767], [7.341, 6.294, 5.816], [0.371, 0.977, 8.631], [3.592, 2.951, 11.308], [2.3, 10.473, 10.301], [2.702, 7.331, 5.492], [9.688, 4.899, 7.478], [8.979, 2.593, 8.451], [5.714, 4.137, 5.399], [3.693, 6.743, 12.674], [3.041, 4.44, 11.364], [8.526, 4.804, 9.768], [9.943, 1.676, 7.5], [1.662, 6.604, 11.228], [5.21, 1.019, 7.781], [4.17, 10.486, 12.357], [9.964, 0.86, 22.793], [1.002, 1.564, 17.139], [8.516, 1.512, 17.246], [1.215, 3.253, 20.777], [2.967, 4.67, 21.259], [1.214, 2.007, 22.365], [8.22, 7.252, 22.368], [6.793, 0.313, 17.284], [6.467, 4.671, 21.258], [8.249, 3.055, 18.644], [8.531, 9.493, 17.06], [10.053, 5.615, 17.344], [9.978, 7.091, 18.88], [2.718, 0.339, 17.105], [1.244, 6.97, 17.086], [8.226, 8.501, 20.786], [7.363, 1.785, 12.302], [1.216, 5.78, 20.978], [9.967, 9.916, 21.271], [1.218, 8.502, 20.785], [1.277, 2.981, 18.642], [8.205, 4.408, 17.124], [9.97, 8.548, 22.748], [2.966, 8.55, 22.741], [8.216, 2.005, 22.363], [2.964, 3.303, 22.734], [4.763, 4.64, 17.217], [6.585, 5.682, 17.077], [9.965, 3.301, 22.739], [4.715, 0.532, 20.975], [9.913, 9.658, 19.19], [9.909, 6.136, 15.41], [8.295, 6.965, 17.078], [2.894, 9.702, 18.977], [4.615, 8.414, 18.518], [2.907, 5.726, 17.437], [4.718, 5.784, 20.97], [6.326, 6.247, 15.126], [6.464, 3.301, 22.729], [2.964, 4.39, 19.142], [2.964, 9.918, 21.267], [8.22, 8.226, 18.696], [2.971, 6.107, 22.787], [6.541, 4.385, 19.132], [8.218, 0.528, 20.979], [9.934, 4.322, 19.088], [0.482, 8.526, 14.435], [6.296, 1.952, 18.353], [2.966, 0.862, 22.79], [5.231, 8.51, 14.365], [1.214, 0.53, 20.98], [4.713, 3.258, 20.775], [6.465, 9.919, 21.267], [6.549, 0.61, 15.321], [6.468, 6.108, 22.786], [6.287, 7.16, 18.476], [8.222, 3.253, 20.777], [8.218, 5.781, 20.975], [9.379, 7.981, 15.536], [4.745, 3.234, 18.682], [4.714, 2.008, 22.359], [4.719, 7.254, 22.365], [9.966, 6.106, 22.791], [9.967, 4.668, 21.263], [6.607, 9.642, 19.06], [1.218, 7.253, 22.369], [1.238, 4.398, 17.232], [6.469, 8.55, 22.739], [2.857, 5.652, 15.288], [4.717, 8.506, 20.783], [6.463, 0.861, 22.787], [1.208, 8.261, 18.676], [3.65, 1.462, 15.611], [9.632, 3.176, 11.756], [2.989, 7.135, 18.972], [10.038, 0.507, 17.784], [3.165, 1.94, 18.406], [4.087, 7.385, 16.763], [9.784, 0.201, 13.429], [3.078, 7.49, 14.694], [4.815, 10.05, 17.185], [2.975, 9.501, 15.317], [9.126, 1.446, 12.214], [10.045, 1.813, 19.121], [4.747, 0.219, 14.449]]}, "structure_after_r2SCAN": {"cell_angstrom": [10.5, 10.5, 28.0], "elements": "O O O Si O O Si O O Si Si Si O O Si Si O Si O Si O Si Si Si O O Si O Si O O O Si Si O O Si O O Si O O Si O O O O O O O O O O Si O Si Si O O Si O O O O O O O O Si O O O O O O O Hf Hf Hf Hf Hf Hf O Hf O Hf O O O O Hf O Hf O O O Hf O O Hf O O O O O O Hf Hf O O O O Hf Hf O O O O O O O O O O Hf O O O O O Hf Hf Hf Hf O Hf O Hf O O O O O Hf O O O Ti O O O Pa O O Ti O Pa", "tags": "1001000010000011101111011111001000101000010000101111001100011000011101012112222121111112122211222211221111112121212121112122212122112222121212211111111111111", "positions_angstrom": [[2.03, 9.885, 12.699], [1.394, 6.51, 7.464], [8.62, 4.161, 5.207], [0.202, 6.929, 11.132], [8.257, 10.079, 8.746], [5.277, 7.773, 5.678], [3.845, 8.242, 6.246], [9.301, 0.424, 6.645], [5.4, 8.235, 10.186], [4.896, 7.31, 8.957], [1.675, 0.043, 8.832], [8.517, 4.153, 8.335], [9.757, 8.275, 7.378], [2.667, 0.768, 7.795], [8.286, 9.653, 10.297], [6.597, 2.813, 11.458], [5.142, 2.802, 12.149], [6.628, 7.547, 6.532], [4.079, 6.168, 9.791], [2.89, 0.324, 11.746], [3.936, 2.314, 9.874], [6.938, 7.207, 13.798], [4.367, 3.67, 6.249], [6.721, 8.077, 11.095], [9.416, 0.179, 10.827], [9.712, 5.798, 11.792], [8.891, 4.49, 11.304], [10.521, 8.349, 11.922], [2.022, 5.938, 6.082], [6.277, 7.185, 8.099], [8.14, 8.008, 10.252], [3.202, 4.806, 6.115], [3.911, 0.792, 6.785], [8.727, 9.536, 7.296], [6.432, 2.567, 9.813], [3.847, 7.892, 7.85], [0.552, 9.413, 13.051], [3.892, 2.138, 5.827], [4.679, 3.568, 7.839], [0.535, 7.675, 8.185], [0.061, 2.708, 6.375], [7.384, 4.178, 11.865], [7.195, 4.681, 5.877], [7.486, 8.92, 6.465], [1.434, 8.998, 8.428], [0.747, 5.16, 5.365], [8.346, 8.004, 13.83], [3.81, 9.864, 6.004], [10.449, 7.109, 9.558], [7.052, 9.679, 11.453], [6.693, 6.907, 12.194], [2.636, 1.908, 12.056], [7.202, 4.192, 7.415], [10.064, 4.243, 6.026], [1.859, 9.452, 16.906], [3.274, 6.02, 11.238], [5.148, 2.332, 8.767], [7.341, 6.294, 5.816], [0.371, 0.977, 8.631], [3.702, 2.914, 11.37], [2.34, 10.504, 10.274], [2.702, 7.331, 5.492], [9.688, 4.899, 7.478], [8.979, 2.593, 8.451], [5.714, 4.137, 5.399], [3.834, 6.881, 12.475], [3.222, 4.419, 11.462], [8.514, 4.814, 9.765], [9.943, 1.676, 7.5], [1.723, 6.448, 11.175], [5.21, 1.019, 7.781], [4.421, 10.5, 12.115], [10.8, 0.597, 22.415], [1.86, 1.363, 16.764], [9.35, 1.169, 16.907], [2.051, 2.99, 20.399], [3.804, 4.408, 20.88], [2.051, 1.745, 21.987], [9.057, 6.99, 21.99], [7.577, 0.025, 16.9], [7.303, 4.409, 20.88], [9.092, 2.763, 18.252], [9.184, 9.102, 16.637], [10.895, 5.377, 16.926], [10.828, 6.842, 18.468], [3.611, 0.132, 16.753], [2.095, 6.753, 16.658], [9.062, 8.239, 20.407], [7.446, 1.634, 12.237], [2.053, 5.518, 20.6], [10.804, 9.654, 20.893], [2.054, 8.24, 20.407], [2.111, 2.76, 18.267], [9.038, 4.07, 16.722], [10.807, 8.286, 22.369], [3.802, 8.288, 22.363], [9.052, 1.743, 21.985], [3.8, 3.04, 22.355], [5.555, 4.374, 16.857], [7.395, 5.34, 16.814], [10.801, 3.039, 22.36], [5.552, 0.27, 20.596], [10.702, 9.4, 18.784], [10.635, 5.902, 15.012], [9.07, 6.588, 16.811], [3.745, 9.445, 18.66], [5.417, 8.165, 18.188], [3.747, 5.465, 17.07], [5.554, 5.522, 20.592], [7.04, 6.026, 14.897], [7.3, 3.039, 22.351], [3.788, 4.13, 18.77], [3.8, 9.656, 20.889], [9.018, 7.946, 18.347], [3.807, 5.845, 22.408], [7.382, 4.133, 18.732], [9.054, 0.266, 20.601], [10.77, 4.065, 18.684], [0.791, 8.587, 14.416], [7.126, 1.711, 17.938], [3.802, 0.6, 22.411], [5.735, 8.282, 14.075], [2.05, 0.268, 20.602], [5.55, 2.996, 20.396], [7.302, 9.657, 20.888], [7.314, 0.265, 14.934], [7.304, 5.846, 22.407], [7.06, 6.881, 18.13], [9.058, 2.99, 20.399], [9.055, 5.519, 20.596], [9.72, 7.617, 15.127], [5.567, 2.956, 18.318], [5.551, 1.745, 21.981], [5.555, 6.992, 21.986], [10.803, 5.844, 22.412], [10.804, 4.405, 20.884], [7.439, 9.38, 18.705], [2.054, 6.991, 21.991], [2.086, 4.174, 16.846], [7.305, 8.288, 22.36], [3.669, 5.539, 14.938], [5.553, 8.244, 20.404], [7.3, 0.599, 22.409], [2.045, 8.005, 18.31], [4.648, 1.288, 15.311], [9.713, 3.097, 11.612], [3.784, 6.844, 18.643], [10.93, 0.275, 17.42], [4.0, 1.695, 18.083], [4.773, 7.257, 16.445], [10.126, 0.242, 13.303], [3.506, 7.435, 14.582], [5.623, 9.795, 16.888], [3.693, 9.507, 14.914], [9.268, 1.381, 12.14], [10.907, 1.561, 18.752], [5.529, 0.073, 13.969]]}, "run_times": ["melt and quench of 2 cells with the learned potential PET-MAD, 64 runs (157 atoms): 2,881 to 5,072 s each on 4 vCPUs (AMD EPYC, Intel Xeon).", "r²SCAN relaxation, 128 runs (157 atoms): 194 to 1,286 s each on 16 vCPUs (AMD EPYC, Intel Xeon).", "HSE06 single point, 4 runs (157 atoms): 409 to 692 s each on 16 vCPUs (AMD EPYC)."]}